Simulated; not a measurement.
{"what": "One Ar atom of 15 eV hits bare amorphous InGaZnO₄, along the normal, as an ion from a plasma would", "aimed_at": "a point 0.1 Å from the highest atom, which is O", "series": "Other records change one of the energy, the projectile, the angle, the aim and the surface.", "method": "Born–Oppenheimer dynamics on r²SCAN forces from plane-wave PAW DFT in VASP, at a cutoff of 400 eV, with the PAW files O_GW_new, Zn_GW, In_d_GW, Ga_d_GW, H_GW and Ar_GW, the Γ point, Gaussian smearing of 0.08 eV and no dipole correction. Our script moved the atoms by velocity Verlet, with a varying time step. The slab was relaxed in r²SCAN, to forces of 0.04 eV/Å, and starts at rest, with no thermal or zero-point motion. The Ar arrives as a neutral atom with 15 eV far from the surface, and stands for an ion that has been neutralised on its way in. The atoms at the slab's back are on weak springs, with friction and a mass of at least 16 daltons, so that they take up the shock as a deep solid would. Atoms over 6.1 Å to the side of the first contact have a weaker friction, which takes up what would have spread sideways, unless the projectile has touched them or they're off their sites. Spin-polarised states are tried as atoms come loose. They're also tried every 70 steps while a bond is broken. From 455 fs on, up to 32 more trials come every four steps while a recoil of B, C, N, O, S, Se, Mo or W that has been torn from its bonds has no moment, or has come back with a high spin (when a lower one is tried), and up to 20 of them every ten steps while a bond is broken and there's no spin. A torn recoil counts as loose. If a trial's state is lower, and the atom or group that gains the moment is loose, that gets the difference back as motion, having been pulled back by too high a state. Otherwise the difference is lost. Whatever comes clear of the slab is taken out of the cell, and its energy is corrected for the rest of its way by calculating it and the slab apart. The run ends 60 fs after the last atom had 1 eV or was on its way out, or at a limit of time or steps. It goes on for up to 510 fs after the hardest collision while a halogen, or a projectile heavier than He, is driven in and most of the energy is potential, since it may then rebound. If a bond has changed, an atom other than H is over 2 Å from its place, or the slab has gained or lost an atom, it's then relaxed with its back held, which is a sudden quench.", "surface": "The slab was cut from a glass that the learned potential PET-MAD-S 1.6 quenched from the melt, and that r²SCAN+rVV10 relaxed to zero stress. Its lower part is held, and carries three split water molecules. That potential placed the water, and annealed the slab, and r²SCAN+rVV10 then chose among several forms. This is one patch of 1.2 nm² of one glass, whose sites differ from each other and from other patches'. For this impact it was repeated sideways, to 2 times the area. The cell is Ga₂₄In₂₄Zn₂₄O₁₀₂H₁₂, over 233 Å², and 11.4 Å thick. Here only 40 atoms count as its back, and the rest are free.", "known_errors": "This is one trajectory, and no yield or mean. The first collision changes smoothly with the aim and the energy, but what leaves and what damage stays can change wholly with a shift of a few tenths of an Å, as a real surface's vibrations would bring. The surface is undamaged, where one under a plasma is soon disordered. The electrons stay in their ground state, so an ion's neutralisation energy and any heating of the electrons are left out. The usual cells' sizes and frictions were tested with the learned potential NEP89 and a ZBL repulsion, on 780 impacts of Ar at 25 to 75 eV on 13 surfaces, against cells of about 800 to 1,500 atoms, which for the amorphous ones were wider but no deeper. The projectile's fate was the same in 97%, and the energy that it kept differed by a mean 0.4% of the impact's. Where either cell lost an atom off its top, both lost as many in about 70%. The counts of broken bonds differed by 28% of their mean. This sort of impact hasn't been checked against measurements.", "doubts": ["Some of these results are doubtful; see the notes after them."], "depths": "Depths count down from the host's top, which is the highest atom of its own elements in the slab at rest, outside any loose molecule, and are negative above that. Bonds are judged by distance.", "first_atoms_near_the_line_of_flight_in_r²SCAN": [{"atom": "O", "depth_Å": 0.0, "off_the_line_by_Å": 0.03, "bonded_to": "1 Ga and 1 In", "its_shortest_bond_Å": 1.78, "Bader_charge_e": -1.15}, {"atom": "Ga", "depth_Å": 1.21, "off_the_line_by_Å": 1.34, "bonded_to": "4 O", "its_shortest_bond_Å": 1.78, "Bader_charge_e": 1.83}, {"atom": "In", "depth_Å": 1.18, "off_the_line_by_Å": 1.6, "bonded_to": "4 O", "its_shortest_bond_Å": 1.98, "Bader_charge_e": 1.8}, {"atom": "O", "depth_Å": 2.6, "off_the_line_by_Å": 1.04, "bonded_to": "1 Ga and 2 In", "its_shortest_bond_Å": 1.91, "Bader_charge_e": -1.28}], "outcome_in_r²SCAN": "The Ar hasn't left by the end, when it's 1.3 Å above the host's top, with 0.0 eV of kinetic energy. Once relaxed it lies 1.0 Å above the host's top, 3.12 Å from the nearest In. Nothing leaves within 701 fs. Once relaxed, atoms of the slab that have moved by over 1 Å: 1 Ga and 2 O (the deepest began 2.6 Å beneath the host's top). The furthest move is 2.49 Å. Bonds between its remaining atoms that are broken: 1 In–O and 1 Ga–O. New ones: 1 Zn–O, 1 In–O and 1 Ga–O (1.95 to 2.20 Å).", "the_trajectory_in_r²SCAN": {"fs": 701, "steps": 259, "the_projectile's_greatest_depth_Å": -0.69, "its_closest_approaches_Å": {"Ga": 2.74, "In": 2.76, "O": 1.68}, "greatest_kinetic_energy_of_one_of_the_slab's_atoms_eV": {"O": {"in_the_trajectory": 8.15, "from_a_head-on_collision_of_two_free_atoms": 12.25}, "In": {"in_the_trajectory": 1.1, "from_a_head-on_collision_of_two_free_atoms": 11.49}, "Ga": {"in_the_trajectory": 1.27, "from_a_head-on_collision_of_two_free_atoms": 13.89}, "Zn": {"in_the_trajectory": 0.55, "from_a_head-on_collision_of_two_free_atoms": 14.13}}, "where_the_energy_is_at_the_end_eV": {"the_motion_of_all_that_left": 0.0, "the_motion_of_all_that_stayed": 3.25, "potential_energy": 4.57, "taken_up_by_friction": 6.55, "lost_by_the_total's_error": 0.62}, "some_steps": {"columns": ["fs", "the projectile's depth, Å", "its kinetic energy, eV", "its nearest atom, Å", "the slab's kinetic energy, eV", "the potential energy, eV"], "rows": [[1.3, -3.34, 15.02, "O 3.34", 0.0, -0.02], [8.9, -2.69, 14.89, "O 2.69", 0.0, 0.11], [16.7, -2.04, 13.39, "O 2.07", 0.07, 1.5], [25.6, -1.41, 6.55, "O 1.68", 2.07, 6.38], [27.9, -1.29, 4.6, "O 1.68", 3.22, 7.17], [66.5, -0.77, 0.04, "In 2.87", 6.9, 7.98], [108.5, -0.69, 0.01, "O 2.92", 5.64, 9.2], [150.4, -0.75, 0.02, "In 3.38", 6.56, 7.97], [271.9, -0.94, 0.01, "In 3.71", 6.07, 7.24], [397.9, -1.02, 0.01, "In 3.42", 5.66, 5.91], [565.9, -0.99, 0.01, "In 2.95", 4.54, 4.83], [691.9, -1.27, 0.02, "In 3.32", 3.59, 4.31]]}}, "the_hardest_collision": {"about": "The step with the greatest force on the projectile, before anything had left. Its potential energy counts from the slab at rest and the projectile far away, and is a single point in each method on r²SCAN's structures.", "fs": 27.9, "depth_Å": -1.29, "nearest_atom": "O", "distance_Å": 1.68, "r²SCAN_force_eV_per_Å": 16.5, "the_projectile's_kinetic_energy_eV": 4.6, "potential_energy_eV": {"r²SCAN": 7.17, "r²SCAN+rVV10": 7.05, "PBEsol": 6.54, "RPBE": 7.49}, "the_methods'_spread": "0.95 eV, which is 6% of the impact's energy", "potential_energy_in_tests_eV": {"r²SCAN with a cutoff of 600 eV": 7.14, "r²SCAN with more k-points": 7.23}}, "afterwards": {"about": "The slab was relaxed in r²SCAN to forces of 0.07 eV/Å, which can leave a few tenths of an eV of strain. The lasting energy is that of this slab over the untouched slab's and the free projectile's. The other methods' are single points on r²SCAN's structures.", "lasting_energy_eV (negative is downhill)": {"r²SCAN": 0.75, "r²SCAN+rVV10": 0.45, "PBEsol": 0.71, "RPBE": 2.14}, "methods_on_its_sign": "they agree", "starting_places_with_no_like_atom_within_1_Å": "1 Ga and 2 O", "the_projectile's_place": "0.44 0.68 0.98", "the_furthest_moves_of_over_1_Å": ["O from -0.03 0.01 0.00 to -0.62 -0.16 -2.42", "Ga from -0.64 1.17 -1.21 to -0.89 1.59 -2.89", "O from 0.63 0.83 -2.60 to 1.01 1.92 -2.78"]}, "starting_structure": {"about": "36 atoms at and beneath the first contact, relaxed in r²SCAN. All places are in Cartesian Å, with x and y from the aim, and z from the host's top. The line of flight crosses x = y = 0 at z = -0.06.", "cell": [[-10.511, 10.751, 0.0], [-11.147, -10.751, 0.0], [0.0, 0.0, 25.4]], "r²SCAN_gap_on_these_k-points_eV": 2.0, "atoms": ["O -0.03 0.01 0.00", "O -3.99 4.00 -0.42", "O -0.96 2.99 -0.95", "O 3.34 -0.64 -0.99", "In 1.38 -0.80 -1.18", "Ga -0.64 1.17 -1.21", "Ga -2.82 2.94 -1.34", "O -2.53 1.07 -1.58", "Zn 0.25 4.18 -1.62", "O 1.94 4.85 -1.79", "O -1.99 -1.92 -2.03", "Zn -2.37 -3.76 -2.03", "O -4.25 -3.98 -2.21", "O 0.80 -2.38 -2.40", "Ga -3.10 -0.48 -2.41", "Zn 1.04 -4.21 -2.44", "O -4.85 -0.97 -2.57", "Ga 4.12 -0.62 -2.59", "O 0.63 0.83 -2.60", "O -1.04 -5.03 -2.61", "O -0.72 5.72 -2.61", "O -3.06 3.96 -2.88", "O 3.79 -2.20 -3.59", "In -0.72 -1.83 -3.81", "O 3.67 0.69 -3.82", "O -2.36 -0.47 -4.15", "O 1.98 -4.36 -4.20", "In 1.77 1.49 -4.23", "O -4.24 1.78 -4.25", "O 2.64 3.42 -4.57", "Ga 2.36 -2.60 -4.69", "O -1.38 -3.57 -4.96", "Ga -2.70 1.13 -5.02", "O 0.94 -1.37 -5.02", "O -0.95 1.64 -5.27", "In 0.01 -0.02 -6.59"]}, "notes_on_the_results": {"doubts": ["The total energy fell by up to 0.64 eV (4% of the impact's energy).", "The run reached its limit of time at 701 fs, while an atom was still fast or loose or might rebound, so more might yet have happened."]}, "run_times": ["r²SCAN relaxation in VASP, 2 runs (186 atoms): 4,363 to 9,011 s each on 32 vCPUs (AMD EPYC).", "single points of a free atom or molecule in VASP, in several spin states (r²SCAN), 2 runs (1 atoms): 32 to 34 s each on 16 vCPUs (AMD EPYC, Intel Xeon).", "a leg of a r²SCAN trajectory in VASP, 17 runs (187 atoms): 1,897 to 12,352 s each on 32 vCPUs (AMD EPYC, Intel Xeon).", "single points in VASP (r²SCAN, r²SCAN+rVV10, PBEsol, RPBE), 3 runs (186 to 187 atoms): 1,396 to 1,738 s each on 32 vCPUs (AMD EPYC, Intel Xeon).", "single points of a free atom or molecule in VASP, in several spin states (r²SCAN, r²SCAN+rVV10, PBEsol, RPBE) (1 atoms): 54 s on 16 vCPUs (AMD EPYC).", "r²SCAN relaxation in VASP, after an impact (187 atoms): 10,339 s on 32 vCPUs (AMD EPYC).", "r²SCAN single point in VASP, with Bader's charges by critic2 (186 atoms): 1,355 s on 32 vCPUs (AMD EPYC).", "single point in VASP (r²SCAN), 4 runs (186 to 187 atoms): 2,735 to 4,077 s each on 32 vCPUs (AMD EPYC)."]}